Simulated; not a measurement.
{"formula": "RbKPdCl4", "space_group": "Pmmm", "property": "effective masses", "method": {"name": "r²SCAN+rVV10 without spin–orbit coupling or phonons, as the bare bands' conductivity masses, averaged over each edge's carriers at 300 K", "program": "The DFT code and BoltzTraP2 26.3.1"}, "notes": ["A carrier's mass is the harmonic mean over directions.", "The distance to the next band is the least at one k-point, among the states within 0.1 eV of the edge.", "Values are capped at 50 mₑ. A heavier mass is only rough, and the interpolation's noise can make it far too light.", "Coordinates of k are in the reciprocal axes of the conventional cell.", "The remaining notes are on the crystal's structure and ground state.", "In our tests on compounds of Rh, Ir, Pd, Pt or Au with oxygen or a halogen, the gap in r²SCAN+rVV10 was typically 30 to 50% narrower than HSE06's, which may itself be too wide."], "caution": "Some of these results are doubtful; see the notes after them.", "values": {"electron_mass_mₑ": 1.2, "electron_masses_by_direction_mₑ": {"along b": 0.73, "along c": 0.91, "along a": 9.8}, "electron_density_of_states_mass_mₑ": 1.7, "effective_density_of_conduction_states_at_300_K_per_cm3": 5.7e+19, "conduction_bottom_at": "zone-boundary point k = (0, 0.5, 0.5)", "distance_to_the_next_conduction_band_eV": 4.1, "hole_mass_mₑ": 3.7, "hole_masses_by_direction_mₑ": {"along a": 1.4, "along b": 18, "along c": "over 50"}, "hole_density_of_states_mass_mₑ": 7.8, "effective_density_of_valence_states_at_300_K_per_cm3": 5.5e+20, "valence_top_at": "zone-boundary point k = (0.5, 0.5, 0.5)", "distance_to_the_next_valence_band_eV": 0.0}, "structure": {"cell": {"a": 4.117, "b": 6.984, "c": 7.229}, "sites": [["Rb", "1a", 0, 0, 0], ["K", "1g", 0, 0.5, 0.5], ["Pd", "1d", 0.5, 0, 0.5], ["Cl", "4v", 0.5, 0.2363, 0.275]], "relaxed_in": "r²SCAN+rVV10", "starting_structure": "a calculated one from the Open Quantum Materials Database"}, "ground_state": {"method": "r²SCAN+rVV10", "program": "dft", "energy_above_hull_meV_per_atom": 1, "magnetic_order": "none"}, "notes_on_the_results": {"notes": ["Holes, whose edge lies at the zone-boundary point k = (0.5, 0.5, 0.5): 1.35 mₑ along a, 17.6 along b and 54 along c, with a harmonic mean of 3.68. Their density-of-states mass, with all bands and valleys, is 7.80 mₑ. At the edge's own wavevector, the next band lies 0.37 eV lower. Among the states within 0.1 eV of the edge, that vertical distance falls to zero.", "HSE06 puts the valence top at zone-boundary point k = (0, 0.5, 0.5), so the holes' masses may differ from these.", "The gap of these bands, 1.74 eV, is well under HSE06's with spin–orbit coupling, 3.11, so their edges may be other states than the real ones, or have other shapes."], "on_the_method": {"known_error": "We have no test on bands as narrow as its holes', whose masses depend strongly on the functional, and whose real carriers often hop as small polarons."}}, "run_times": {"this_property": ["r²SCAN+rVV10 single point with band energies (7 atoms, 54 k-points, bands at 52 k-points): 15 s on 4 vCPUs (Intel Xeon).", "r²SCAN+rVV10 single point with band energies, 4 runs (7 atoms, 54 k-points): from 5 s (bands at 270 k-points) to 13 s (bands at 320 k-points) on 16 vCPUs, summing to 34 s.", "BoltzTraP2, band interpolation and Boltzmann transport (7 atoms, 5 bands, 539 irreducible k-points): 5 s on 4 vCPUs (AMD EPYC).", "Together these used 10 vCPU-minutes."]}}